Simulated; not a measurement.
{"formula": "Ca2Au2InAl3", "space_group": "Cm", "property": "Bader charges", "method": {"name": "r²SCAN, with Bader's analysis of the density", "program": "our DFT code", "known_error": "In our tests on over 100 crystals, our DFT code's and VASP's mean charges of an element differed by 0.01 e in the median, and by about 0.3 e at most, in perchlorates, where our DFT code's match a calculation with all the electrons."}, "notes": ["Sites are numbered by element in the order of the structure's list, and are given only where an element's atoms differ by 0.05 e or more.", "A Bader charge is not an oxidation state: in a salt it's usually smaller, and in an alloy it also counts how the atoms share the space.", "Our own script averages the atoms' charges, and gives any maximum of the density on a bond between two like atoms of a non-metal or metalloid to those atoms.", "Electrons between the atoms, as in an electride, count as an atom's unless the density has a maximum there.", "The values leave out spin–orbit coupling."], "values": {"mean_charges_e": {"Ca": 1.37, "Au": -2.65, "In": -0.22, "Al": 0.93}, "charges_of_unlike_sites_e": {"Au1": -2.8, "Au2": -2.51, "Al1": 0.87, "Al2": 0.96, "Al3": 0.97}, "mean_basin_volumes_Å3": {"Ca": 13.9, "Au": 34.2, "In": 25.9, "Al": 15.0}}, "structure": {"cell": {"a": 10.521, "b": 4.41, "c": 7.193, "beta": 90.42}, "sites": [["Ca", "2a", 0, 0, 0], ["Ca", "2a", 0.1455, 0, 0.515], ["Au", "2a", 0.2794, 0, 0.004], ["Au", "2a", 0.8548, 0, 0.5289], ["In", "2a", 0.4459, 0, 0.3125], ["Al", "2a", 0.4298, 0, 0.709], ["Al", "2a", 0.71, 0, 0.8217], ["Al", "2a", 0.7238, 0, 0.2065]], "relaxed_in": "r²SCAN", "starting_structure": "a calculated one from the Open Quantum Materials Database"}, "ground_state": {"method": "r²SCAN", "program": "our DFT code", "energy_above_hull_meV_per_atom": 33, "magnetic_order": "none"}, "run_times": {"this_property": ["Our DFT code, r²SCAN single point with Bader charges (8 atoms, 576 k-points): 12 s on 16 vCPUs (AMD EPYC)."]}}